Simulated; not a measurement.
{"formula": "Ni3Ru2Ir4", "space_group": "C2/m", "property": "Mössbauer parameters", "of": {"nucleus": "193Ir"}, "method": {"name": "r²SCAN", "program": "dft", "known_error": "These runs use's own PAW data, which differ from the ground state's."}, "notes": ["Spin–orbit coupling is left out, which can move the gradients at and beside Ir. In our tests it moved some heavy elements' by next to nothing, and Bi's in Bi₂Se₃ by over half.", "Where the asymmetry is near 1, the signs and Vzz's axis say little."], "values": {"sites": {"Ir1": {"isomer_shift_mm_per_s": 0.86, "quadrupole_splitting_mm_per_s": -0.98, "Vzz_1e21_V_per_m2": -5.56, "asymmetry": 0.95, "Vzz_axis": "along its bonds to Ni and Ru"}, "Ir2": {"isomer_shift_mm_per_s": 0.8, "quadrupole_splitting_mm_per_s": 0.73, "Vzz_1e21_V_per_m2": 4.49, "asymmetry": 0.55, "Vzz_axis": "at 37° to its shortest bond (to Ni)"}}, "mean_isomer_shift_mm_per_s": 0.83}, "structure": {"cell": {"a": 8.433, "b": 3.704, "c": 7.882, "beta": 109.43}, "sites": [["Ni", "2a", 0, 0, 0], ["Ni", "4i", 0.3324, 0, 0.4431], ["Ru", "4i", 0.3324, 0, 0.775], ["Ir", "4i", 0.0064, 0, 0.3407], ["Ir", "4i", 0.3359, 0, 0.1112]], "relaxed_in": "r²SCAN", "starting_structure": "a calculated one from the Alexandria database"}, "ground_state": {"method": "r²SCAN", "program": "dft", "energy_above_hull_meV_per_atom": 57, "magnetic_order": "none"}, "notes_on_the_results": {"notes": ["The parameters are for atoms at rest. Velocities are for the γ ray of 73 keV. The splitting has the sign of eQVzz, for the ground level's tabulated quadrupole moment Q of +751 mb (Stone, IAEA, INDC(NDS)-0833, 2021). A site's number counts its element's sites in the structure's order.", "By Löwdin's projections in the DFT code, Ir1's d orbitals hold 7.91 electrons, and dxy + dx²−y² − (dxz + dyz)/2 − dz² is −0.10, with z along the axis of Vzz; Ir2's d orbitals hold 7.88 electrons, and dxy + dx²−y² − (dxz + dyz)/2 − dz² is −0.04, with z along the axis of Vzz. These counts move charge from anions to cations, so they compare only between sites with like neighbours, and to about 0.03 electron. A positive imbalance makes Vzz more positive, but uneven p orbitals, which aren't counted, often outweigh it.", "The isomer shift is against Ir metal, from the density at the nucleus by a straight line that is fitted to the measured shifts of 7 sites. So few sites make the known error itself unsure, and five of them are complex ions, which we calculated in salts of our own choice."]}, "run_times": {"this_property": ["r²SCAN single point with electric field gradients (9 atoms, 3,456 k-points): 43 s on 16 vCPUs (Intel Xeon).", "r²SCAN single point with electric field gradients on a coarser k-mesh as a check (9 atoms, 1,701 k-points): 67 s on 4 vCPUs (Intel Xeon).", "r²SCAN single point (9 atoms, 800 k-points): 33 s on 16 vCPUs (AMD EPYC).", "Together these used 25 vCPU-minutes."]}}